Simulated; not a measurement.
{"formula": "GeSi3", "space_group": "P-4m2", "property": "a dopant's or impurity's charge states, levels and formation energy", "of": {"defect": "I on Ge's site"}, "series": ["Guests on Ge's site in GeSi3 (P-4m2)", "I on Ge's site in different crystals"], "results": {"r²SCAN": {"method": {"name": "r²SCAN supercell at one k-point, searched from several starting structures in PBEsol, corrected for its size, and set against HSE06's band edges, with the energies of the states that are stable or nearly so from a larger supercell of 96 atoms at four k-points", "program": "VASP 6.6.1 for the supercells and the alignment of the band edges, and our DFT code for the host's permittivities, gap in HSE06 and competing phases, with our own scripts for the search, the relaxations and the size correction", "known_error": "As it's run here, against 16 measured levels of s and p elements on a site (12 in Si or Ge), this method was 0.09 eV off on average, or 7% of the gap (34% at worst), where guessing mid-gap is 31% off. That passed our mark. It gave no value for 2 more. For impurities of all sorts it missed our pass mark in Ge, since it lacked over a fifth of the levels and it often mistook the change from one guest to another: 29 levels were 24% of the gap off on average, and mostly too high. The tests of the method as it's run here weren't blind: the calculation, and our rules for which values count, were refined after results on those cases had been seen, though nothing was fitted to them. Formation energies were checked only for 8 interstitial 3d metals in Si, and were 0.43 eV (16%) from measured ones on average, and mostly too low.", "formation_energies": "They are VASP's, all lowered by 0.02 eV, which is our DFT code's difference from it on single points at a charge of +1, each with its own elements. That is because VASP's PAW files here are lighter."}, "values": {"host_band_gap_in_HSE06_eV": 0.92, "stable_charges": [2, 1, 0], "transition_levels": [{"charges": "+2/+1", "above_valence_band_eV": 0.27, "below_conduction_band_eV": 0.66}, {"charges": "+1/0", "above_valence_band_eV": 0.8, "below_conduction_band_eV": 0.12}], "formation_energy_with_fermi_level_at_valence_band_top_eV": {"+2": 4.0, "+1": 4.26, "0": 5.07, "-1": 6.22}, "formation_energy_with_fermi_level_in_mid_gap_eV": 4.72, "growth_for_these_energies": {"favours_the_defect": "most", "chemical_potentials_from_elements_at_0_K_eV": {"I": -1.06, "Ge": 0.0}, "in_equilibrium_with": ["the phases into which the crystal would decompose, in its place", "elemental Ge", "I₂ gas at 1000 K and 1 bar"]}, "unpaired_electrons": {"+2": 1, "+1": 0, "0": 1}, "capture_of_a_carrier": {"check_of_the_relaxation_energy": {"method": "r²SCAN in VASP, on its own structures, corrected for each cell's size", "in_the_first_supercell_at_one_k_point_eV": 0.05, "in_96_atoms_with_four_k_points_eV": 0.03}, "charge_before": 2, "captures": "electron", "zero_phonon_line_eV": 0.66, "relaxation_energy_eV": 0.05, "mean_phonon_energy_meV": null, "huang_rhys_factor": null, "classical_barrier_to_nonradiative_capture_eV": null, "emission_peak_if_radiative_eV": 0.61, "emission_width_at_300_K_eV": 0.12}}, "bader_charges": {"method": "Bader's partition of r²SCAN's density in our DFT code, on VASP's structures and spins, in units of e. They are usually much smaller than formal charges.", "doubt": "For this defect, or for many in silicon, our DFT code warned of the partition, or left some electrons in basins without a nucleus. So all these charges may be far off.", "by_the_cell's_charge": {"+2": {"guest": -0.3, "atom_that_it_replaces": -0.38, "nearest_neighbours": [{"element": "Si", "count": 4, "mean_charge": -0.21, "in_the_perfect_crystal": 0.17}]}, "+1": {"guest": -0.29, "atom_that_it_replaces": -0.38, "nearest_neighbours": [{"element": "Si", "count": 4, "mean_charge": -0.27, "in_the_perfect_crystal": 0.17}]}, "0": {"guest": -0.33, "atom_that_it_replaces": -0.38, "nearest_neighbours": [{"element": "Si", "count": 4, "mean_charge": -0.28, "in_the_perfect_crystal": 0.17}]}}}, "second_code": {"method": "Our DFT code repeated the stable states in r²SCAN as single points on VASP's structures and spins, with its own PAW files and its own energies of the elements. It then searched each for a lower electronic state, with the spin free and the atoms held. The structures, the band edges, any change in a larger supercell and any hydrogen-like estimate are taken from the first calculation, so those aren't checked.", "levels_above_valence_band": {"(+2/+1)": {"VASP_eV": 0.27, "dft_eV": 0.27, "difference_as_percent_of_the_gap": 0.4}, "(+1/0)": {"VASP_eV": 0.8, "dft_eV": 0.81, "difference_as_percent_of_the_gap": 0.1}}, "formation_energy_from_the_elements_in_mid_gap": {"VASP_eV": 3.68, "dft_eV": 3.66, "difference_as_percent": -0.4}, "search_by_charge": {"+2": "It found no state more than 0.05 eV lower.", "+1": "It found no state more than 0.05 eV lower.", "0": "It found no state more than 0.05 eV lower."}}, "g0w0": {"method": "Our DFT code ran G₀W₀ from r²SCAN, without spin–orbit coupling, on the host's own cell, with a k-mesh of 4×4×3, and on the defect's closed shells, with the supercell's 48 sites and one k-point. A closed shell's quasiparticle gives the level with the atoms held, and our own code corrects that for the cell's size, taking its charge as a point. VASP's energy of the relaxation that follows is added where an electron leaves, and subtracted where one arrives. A level that takes several electrons at once is the mean of its steps. These levels weren't converged in the cell's size or checked against measurements, and a d or f level can depend strongly on the functional from which G₀W₀ starts.", "host's_gap_eV": 1.05, "levels": {"(+2/+1)": {"r²SCAN's_level_as_percent_of_HSE06's_gap": 29, "G₀W₀'s_level_above_its_valence_band_eV": 0.34, "as_percent_of_its_gap": 32, "steps": [{"from_charge": 1, "to_charge": 2, "G₀W₀'s_level_with_the_atoms_held_eV": 0.29, "r²SCAN's_relaxation_energy_eV": 0.04, "change_in_a_larger_supercell_eV": 0.01}]}, "(+1/0)": {"r²SCAN's_level_as_percent_of_HSE06's_gap": 87, "G₀W₀'s_level_above_its_valence_band_eV": 0.84, "as_percent_of_its_gap": 80, "steps": [{"from_charge": 1, "to_charge": 0, "G₀W₀'s_level_with_the_atoms_held_eV": 0.92, "r²SCAN's_relaxation_energy_eV": 0.21, "change_in_a_larger_supercell_eV": 0.13}]}}}}, "HSE06": {"method": {"name": "HSE06 supercell at one k-point, with the atoms relaxed from where r²SCAN left them after a search in PBEsol, and corrected for its size, with r²SCAN's changes of energy in a larger supercell of 96 atoms at four k-points", "program": "Our DFT code, after the semilocal runs in VASP 6.6.1, with our own scripts for the search, the relaxations and the size correction", "known_error": "As it's run here, against 18 measured levels of s and p elements on a site (13 in Si or Ge), this method was 0.08 eV off on average, or 9% of the gap (36% at worst), and mostly too high, where guessing mid-gap is 32% off. That passed our mark. For impurities of all sorts it missed our pass mark in Ge, since it lacked over a fifth of the levels and it often mistook the change from one guest to another: 30 levels were 24% of the gap off on average, and mostly too high. The tests of the method as it's run here weren't blind: the calculation, and our rules for which values count, were refined after results on those cases had been seen, though nothing was fitted to them."}, "values": {"host_band_gap_eV": 0.91, "stable_charges": [2, 1, 0], "transition_levels": [{"charges": "+2/+1", "above_valence_band_eV": 0.28, "below_conduction_band_eV": 0.63}, {"charges": "+1/0", "above_valence_band_eV": 0.82, "below_conduction_band_eV": 0.09}], "capture_of_a_carrier": {"check_of_the_relaxation_energy": {"method": "r²SCAN in VASP, on its own structures, corrected for each cell's size", "in_the_first_supercell_at_one_k_point_eV": 0.05, "in_96_atoms_with_four_k_points_eV": 0.03}, "charge_before": 2, "captures": "electron", "zero_phonon_line_eV": 0.63, "relaxation_energy_eV": 0.04, "mean_phonon_energy_meV": null, "huang_rhys_factor": null, "classical_barrier_to_nonradiative_capture_eV": null, "emission_peak_if_radiative_eV": 0.59, "emission_width_at_300_K_eV": 0.11}}}, "DD-RSH-CAM": {"method": {"name": "DD-RSH-CAM supercell at one k-point, with the atoms relaxed from where r²SCAN left them after a search in PBEsol, and corrected for its size, with r²SCAN's changes of energy in a larger supercell of 96 atoms at four k-points", "program": "Our DFT code, after the semilocal runs in VASP 6.6.1, with our own scripts for the search, the relaxations and the size correction", "known_error": "As it's run here, against 16 measured levels of s and p elements on a site (13 in Si or Ge), this method was 0.10 eV off on average, or 10% of the gap (42% at worst), and mostly too high, where guessing mid-gap is 31% off. That passed our mark. It gave no value for 2 more. For impurities of all sorts it missed our pass mark in Ge, since it lacked over a fifth of the levels and it often mistook the change from one guest to another: 30 levels were 23% of the gap off on average, and mostly too high. The tests of the method as it's run here weren't blind: the calculation, and our rules for which values count, were refined after results on those cases had been seen, though nothing was fitted to them."}, "values": {"host_band_gap_eV": 0.86, "stable_charges": [2, 1, 0], "transition_levels": [{"charges": "+2/+1", "above_valence_band_eV": 0.21, "below_conduction_band_eV": 0.65}, {"charges": "+1/0", "above_valence_band_eV": 0.8, "below_conduction_band_eV": 0.06}], "capture_of_a_carrier": {"check_of_the_relaxation_energy": {"method": "r²SCAN in VASP, on its own structures, corrected for each cell's size", "in_the_first_supercell_at_one_k_point_eV": 0.05, "in_96_atoms_with_four_k_points_eV": 0.03}, "charge_before": 2, "captures": "electron", "zero_phonon_line_eV": 0.65, "relaxation_energy_eV": 0.04, "mean_phonon_energy_meV": null, "huang_rhys_factor": null, "classical_barrier_to_nonradiative_capture_eV": null, "emission_peak_if_radiative_eV": 0.62, "emission_width_at_300_K_eV": 0.1}}}}, "agreement": "The functionals r²SCAN, HSE06 and DD-RSH-CAM agree that this defect can turn positive (a donor level), and that it is stable at a charge of +2, +1 and 0. A level counts here however deep it is, and needn't dope the crystal. Of the levels that can be compared, (+2/+1) differs most: r²SCAN, HSE06 and DD-RSH-CAM put it 29%, 31% and 24% of the way up their gaps, and differ by 7% of the gap. These results aren't independent: the hybrids start from r²SCAN's structures and spins, or from each other's, and try no other charge, and r²SCAN takes HSE06's band edges.", "formation_energy_from_the_elements_in_mid_gap": {"about": "The guest comes from its element at 0 K, and any atom that it replaces returns to its own, so no compound limits their chemical potentials. The Fermi level is in the middle of HSE06's gap, and each method has its own lowest charge there. The elements have r²SCAN's structures and magnetic orders in each method, but for weak moments and moves worth under 0.05 eV, and any change that r²SCAN found in a larger supercell is added in each. Unless it's noted otherwise, the r²SCAN and rev-vdW-DF2 values are VASP's, shifted by our DFT code's difference from it on single points in r²SCAN. The HSE06 value comes from the same code and supercells as its levels, with no dispersion forces. The rev-vdW-DF2 value comes from single points in VASP on r²SCAN's structures and spins, at each charge within 0.5 eV of the lowest in r²SCAN. HSE06's and rev-vdW-DF2's formation energies haven't been checked against measurements.", "r²SCAN": {"program": "VASP, shifted towards our DFT code", "charge": 1, "energy_eV": 3.66}, "HSE06": {"program": "our DFT code", "charge": 1, "energy_eV": 3.73, "by_charge_with_fermi_level_at_valence_band_top_eV": {"+2": 2.98, "+1": 3.27, "0": 4.09}}, "rev-vdW-DF2": {"program": "VASP, shifted towards our DFT code", "charge": 1, "energy_eV": 3.28}, "agreement": {"on_the_sign": "they agree", "spread_eV": 0.45, "spread_as_percent_of_the_mean_size": 13}}, "explaining_quantities": {"about": "These are for the first supercell, and the charges that came out stable, except those whose energy is only an estimate. Each functional relaxes from the last one's structure, and stops once it's predicted to gain under 8 meV more (16 in r²SCAN, after its first step), so distances may be a few hundredths of an Å off its own minimum, or still the last one's. One k-point can split bonds that should be equal, by as much as 6% for a soft centre in a narrow gap, and so a splitting of that size doesn't show a real distortion. A guest's move off its site may be false too. Orbitals are Kohn–Sham ones at the supercell's one k-point, which misses the band edges, and count from that functional's own valence-band top with no correction for the cell's charge, so they aren't transition levels. The nearest atoms needn't all be bonded.", "host_band_edges_on_r²SCAN's_structure_with_the_mean_potentials_aligned": {"r²SCAN": {"valence_band_top_eV": 0.0, "conduction_band_bottom_eV": 0.57}, "HSE06": {"valence_band_top_eV": -0.23, "conduction_band_bottom_eV": 0.69}}, "host_static_permittivity_in_r²SCAN_principal_values": [12.4, 12.4, 12.4], "r²SCAN": {"moments_and_shares": "within VASP's atomic spheres", "nearest_atoms_of_the_replaced_atom_Å": {"Si": [2.39, 2.39, 2.4, 2.4]}, "by_charge": {"+2": {"no_atom_moved_in_this_functional": true, "nearest_atoms_Å": {"Si": [2.73, 2.78, 2.82, 2.83]}, "guest_off_its_site_Å": 0.06, "largest_move_of_a_host_atom_Å": 0.44, "the_cell's_moment_μB": 1, "moment_on_the_guest_μB": 0.01, "highest_filled_orbital": {"eV": 0.13, "percent_on_the_guest": 10}, "lowest_empty_orbital": {"eV": 0.48, "percent_on_the_guest": 9}}, "+1": {"nearest_atoms_Å": {"Si": [2.72, 2.82, 2.88, 2.89]}, "guest_off_its_site_Å": 0.08, "largest_move_of_a_host_atom_Å": 0.51, "the_cell's_moment_μB": 0, "highest_filled_orbital": {"eV": 0.31, "percent_on_the_guest": 9}, "lowest_empty_orbital": {"eV": 0.8, "percent_on_the_guest": 14}}, "0": {"nearest_atoms_Å": {"Si": [2.7, 2.75, 2.82, 3.25]}, "guest_off_its_site_Å": 0.3, "largest_move_of_a_host_atom_Å": 0.55, "the_cell's_moment_μB": 1, "moment_on_the_guest_μB": 0.04, "highest_filled_orbital": {"eV": 0.39, "percent_on_the_guest": 12}, "lowest_empty_orbital": {"eV": 0.91, "percent_on_the_guest": 9}}}}, "HSE06": {"moments_and_shares": "Hirshfeld's and Voronoi's, in our DFT code", "nearest_atoms_of_the_replaced_atom_Å": {"Si": [2.39, 2.39, 2.4, 2.4]}, "by_charge": {"+2": {"nearest_atoms_Å": {"Si": [2.72, 2.78, 2.81, 2.82]}, "guest_off_its_site_Å": 0.04, "largest_move_of_a_host_atom_Å": 0.43, "the_cell's_moment_μB": 1, "moment_on_the_guest_μB": 0.05, "highest_filled_orbital": {"eV": 0.31, "percent_on_the_guest": 6}, "lowest_empty_orbital": {"eV": 0.84, "percent_on_the_guest": 5}}, "+1": {"nearest_atoms_Å": {"Si": [2.71, 2.82, 2.87, 2.88]}, "guest_off_its_site_Å": 0.09, "largest_move_of_a_host_atom_Å": 0.5, "the_cell's_moment_μB": 0, "highest_filled_orbital": {"eV": 0.47, "percent_on_the_guest": 5}, "lowest_empty_orbital": {"eV": 1.18, "percent_on_the_guest": 9}}, "0": {"nearest_atoms_Å": {"Si": [2.68, 2.73, 2.82, 3.25]}, "guest_off_its_site_Å": 0.32, "largest_move_of_a_host_atom_Å": 0.53, "the_cell's_moment_μB": 1, "moment_on_the_guest_μB": 0.08, "highest_filled_orbital": {"eV": 0.53, "percent_on_the_guest": 6}, "lowest_empty_orbital": {"eV": 1.27, "percent_on_the_guest": 5}}}}, "DD-RSH-CAM": {"moments_and_shares": "Hirshfeld's and Voronoi's, in our DFT code", "nearest_atoms_of_the_replaced_atom_Å": {"Si": [2.39, 2.39, 2.4, 2.4]}, "by_charge": {"+2": {"no_atom_moved_in_this_functional": true, "nearest_atoms_Å": {"Si": [2.73, 2.78, 2.82, 2.83]}, "guest_off_its_site_Å": 0.06, "largest_move_of_a_host_atom_Å": 0.44, "the_cell's_moment_μB": 1, "moment_on_the_guest_μB": 0.06, "highest_filled_orbital": {"eV": 0.23, "percent_on_the_guest": 5}, "lowest_empty_orbital": {"eV": 0.78, "percent_on_the_guest": 5}}, "+1": {"nearest_atoms_Å": {"Si": [2.71, 2.81, 2.86, 2.87]}, "guest_off_its_site_Å": 0.09, "largest_move_of_a_host_atom_Å": 0.5, "the_cell's_moment_μB": 0, "highest_filled_orbital": {"eV": 0.36, "percent_on_the_guest": 4}, "lowest_empty_orbital": {"eV": 1.13, "percent_on_the_guest": 8}}, "0": {"nearest_atoms_Å": {"Si": [2.69, 2.74, 2.82, 3.22]}, "guest_off_its_site_Å": 0.28, "largest_move_of_a_host_atom_Å": 0.54, "the_cell's_moment_μB": 1, "moment_on_the_guest_μB": 0.08, "highest_filled_orbital": {"eV": 0.45, "percent_on_the_guest": 7}, "lowest_empty_orbital": {"eV": 1.19, "percent_on_the_guest": 5}}}}}, "structure": {"host": {"relaxed_in": "r²SCAN", "relaxed_by": "our DFT code", "cell": {"a": 3.886, "c": 5.493}, "sites": [["Ge", "1a", 0, 0, 0], ["Si", "1c", 0.5, 0.5, 0.5], ["Si", "2g", 0, 0.5, 0.2549]], "starting_structure": "an ordered model of a disordered alloy, made by putting other elements into a structure from the Materials Project or the Crystallography Open Database and relaxing it with the learned potential PET-OMat"}, "defect_in_r²SCAN": {"supercell_vectors_Å": [[-3.886, -7.771, -5.493], [3.886, -7.771, 5.493], [-7.771, 3.886, 5.493]], "the_16_nearest_atoms_from_the_guest_by_charge_Å": {"+2": [["Si", -2.23, -0.01, -1.57], ["Si", 2.23, -0.01, -1.65], ["Si", -0.07, -2.26, 1.68], ["Si", -0.07, 2.28, 1.69], ["Ge", 3.87, 0.0, 0.08], ["Si", 1.9, 1.99, -2.78], ["Si", 1.89, -2.02, -2.77], ["Ge", -0.05, -3.92, 0.0], ["Ge", -0.04, 3.92, 0.0], ["Si", -1.99, 1.99, -2.76], ["Si", 1.94, -1.94, 2.83], ["Si", 1.95, 1.94, 2.82], ["Si", -1.98, -2.01, -2.76], ["Ge", -3.96, -0.02, 0.06], ["Si", -2.06, 1.94, 2.84], ["Si", -2.07, -1.94, 2.83]], "+1": [["Si", -2.22, -0.01, -1.56], ["Si", 2.25, 0.0, -1.71], ["Si", -0.1, 2.31, 1.72], ["Si", -0.11, -2.31, 1.73], ["Ge", 3.84, 0.01, 0.07], ["Si", 1.88, -2.01, -2.78], ["Ge", -0.07, -3.91, 0.02], ["Ge", -0.07, 3.91, 0.01], ["Si", 1.89, 2.01, -2.79], ["Si", 1.91, -1.95, 2.84], ["Si", -2.01, 1.99, -2.75], ["Si", 1.92, 1.97, 2.83], ["Si", -2.01, -2.0, -2.75], ["Ge", -3.97, -0.01, 0.05], ["Si", -2.08, 1.96, 2.85], ["Si", -2.09, -1.95, 2.85]], "0": [["Si", -0.24, 2.25, 1.48], ["Si", -0.26, -2.29, 1.49], ["Si", 2.08, -0.01, -1.91], ["Si", -2.6, -0.03, -1.94], ["Ge", 3.69, 0.0, -0.16], ["Si", 1.76, 1.96, 2.64], ["Si", 1.75, -1.99, 2.63], ["Ge", -0.26, 3.87, -0.21], ["Ge", -0.23, -3.91, -0.2], ["Si", -2.22, 1.95, 2.64], ["Si", -2.24, -1.97, 2.65], ["Si", 1.73, 1.98, -3.0], ["Si", 1.72, -2.01, -2.99], ["Ge", -4.13, -0.03, -0.15], ["Si", -2.18, 1.97, -2.99], ["Si", -2.18, -2.03, -2.99]]}}}, "notes": {"on all the methods": ["Charges from +3 to −1 were calculated, in a supercell of 48 atoms whose images lie 10.3 Å apart. There, at one mean-value k-point, away from Γ, VASP relaxed 68 defect structures with PBEsol, and then, with r²SCAN, the best at each charge that the defect held. A relaxation stops, often at its first step in the second functional, once it is predicted to gain under 4 meV more in the first or 8 meV in the second (16 after its first step), and that gain is counted. One that runs out of steps may have up to 50 meV left. The size correction (after Kumagai and Oba) uses a static permittivity of 12.4. Of the structures in PBEsol, 44 began from random distortions, at charges of +3, +2, +1, 0 and −1. Where PBEsol left other forms near the best there, the lowest few were relaxed in r²SCAN too. Last, four in PBEsol began from the best structure of a nearby charge. That stage found no clearly lower state that is counted.", "That near the valence-band top, and at so high a charge, (+2/+1) may not lie in the gap at all, given the error of the correction for the cell's size.", "Only the nearest neighbours are listed, so longer bonds may be left out.", "Every value leaves out spin–orbit coupling, which in r²SCAN narrows the host's gap by 0.04 eV (7%).", "The host was relaxed with its symmetry kept. On a coarser k-mesh that both codes took, VASP's gap with the supercell's PAW files differs from our DFT code's in HSE06 by +0.010 eV (+1.1%), and in DD-RSH-CAM by +0.031 eV (+3.5%).", "DD-RSH-CAM's share of exact exchange comes from the electronic permittivity in r²SCAN, and wasn't made self-consistent. Fitted to the screening in the random-phase approximation on r²SCAN's bands, its inverse range is 1.23 Å⁻¹.", "The search can still miss a lower structure. In 91 settled defects of a random sample, twelve further random starting structures at each charge that they held lowered the least energy at some Fermi level by over 0.1 eV in 11, in r²SCAN's first supercell. The median of those falls was 0.4 eV (17% of the gap), and the largest 1.9 eV. Counting unstable charges too, 27 of 424 states fell by over 0.1 eV. This record's values include no such further random structures.", "To scale any error here, 0.1 eV is 11% of this crystal's gap in HSE06. The tests and other runs of ours that the methods' notes cite mostly used earlier builds of the programs."], "on r²SCAN": ["Aligned by the mean electrostatic potential, HSE06's valence-band top lies 0.23 eV below r²SCAN's, and its conduction-band bottom 0.12 eV above r²SCAN's, whose gap is 0.57 eV with the supercell's settings. Unless it is said below, a deep level stays put while those edges move, so its depth changes by that edge's shift.", "With r²SCAN, VASP also relaxed the states that are stable or nearly so in a larger supercell, of 96 atoms whose images lie 13.5 Å apart, and corrected them likewise. That changed their energies by −0.06 eV at +3, 0.00 eV at +2, +0.01 eV at +1, +0.14 eV at 0 and +0.31 eV at −1. In that cell they and the perfect crystal were last relaxed with four k-points in place of one, which by itself changed their energies by up to 0.24 eV. The results include those changes, while the structures and the relaxation that follows a capture are the first cell's. Any other charge takes the change of the nearest one that was repeated. Counting from the valence-band top, the first cell alone gave (+2/+1) at 0.26 eV; (+1/0) at 0.67 eV. A still larger cell might move (+1/0) by up to as much again, either way.", "No negative state was found to be stable in the gap (though the crossing (0/−1) lies only 0.23 eV inside the conduction band).", "At a charge of +2, with one unpaired electron and 63% of the atoms' spin on three Si, it has 4 Si at 2.73 to 2.83 Å, where Ge had 4 Si at 2.39 Å. At a charge of +1, it has 4 Si at 2.72 to 2.89 Å, where Ge had 4 Si at 2.39 Å. At a charge of 0, with one unpaired electron and 49% of the atoms' spin on one Si, it has 4 Si at 2.70 to 3.25 Å, where Ge had 4 Si at 2.39 Å, and lies 0.3 Å off the site.", "At a charge of −1 it or the atoms near it can rearrange, but the best such structure that was found misses being stable by 0.23 eV where it comes nearest: it has 3 Si at 2.66 to 2.90 Å, where Ge had 4 Si at 2.39 Å (of which 1 Si is now 3.72 Å away), and one Si atom has moved 1.2 Å away from the defect's site.", "These energies put the crystal 8 meV per atom above its competing phases of other formulas, which is within the functional's error, so it is taken as level with them, which narrows the chemical potentials' range or fixes them.", "At a charge of +2 the defect can capture an electron from the conduction-band bottom, which frees 0.66 eV. The atoms then move, by 0.9 amu^½ Å in mass-weighted distance, and give 0.05 eV to phonons, so the emission peaks at 0.61 eV. They relax too little within the cell for the phonons' energy to be told from noise, but by a classical estimate the band is 0.12 eV wide at half its height at 300 K. As it came, that energy is 37 meV, for a Huang–Rhys factor of 1.3, which is only for information. The two states' parabolas cross 2.0 eV up, which is the classical barrier to capture without light. Any error in HSE06's gap passes into these energies. With so little relaxation the barrier can't be told from noise either. In our tests of an earlier version of this method in GaN, emission peaks were 0.15 to 0.9 eV too low, or 4 to 26% of its gap.", "These numbers aren't settled, and are only for information. With the Fermi level at the valence-band top, the formation energy came out at 4.14 eV at a charge of +3.", "I₂ is taken as no richer than at 1000 K and 1 bar, and all else is at 0 K.", "The chemical potentials rest on energies at 0 K in r²SCAN, by our DFT code, of the elements, the host and any competing phases, each relaxed within its symmetry and searched for lower magnetic states in small cells. Those phases were picked from lists of known and predicted crystals by earlier calculations and learned potentials' estimates, so one may have been missed. Unmeasured cells that seem to be only the host with a little of the guest weren't counted."], "on HSE06": ["Our DFT code then relaxed the perfect cell and five of the defect's structures in HSE06, on the same lattice. The perfect cell's atoms hardly moved. The valence-band top and the gap of 0.91 eV are HSE06's by our DFT code for the crystal's own cell, whose atoms were relaxed likewise, but on a k-mesh and with its symmetry kept. That narrowed the gap by 0.01 eV.", "At each structure's end our DFT code searched for a lower electronic state, with the net spin free. The atoms were held in that search, so it can miss a state that is lower only once they have moved. For the states that count it found none more than 0.03 eV lower.", "With r²SCAN, VASP also relaxed the states that are stable or nearly so in a larger supercell, of 96 atoms whose images lie 13.5 Å apart, and corrected them likewise. That changed their energies by −0.06 eV at +3, 0.00 eV at +2, +0.01 eV at +1, +0.14 eV at 0 and +0.31 eV at −1. In that cell they and the perfect crystal were last relaxed with four k-points in place of one, which by itself changed their energies by up to 0.24 eV. HSE06 wasn't run in that cell, and its energies at those charges are given the same changes. A still larger cell might move a level by up to as much again, either way. Any other charge takes the change of the nearest one that was repeated.", "As the Fermi level rises through the gap, the defect's charge goes from +2 to +1, then 0. (+2/+1) lies 0.28 eV above the valence-band top and 0.63 eV below the conduction-band bottom. (+1/0) lies 0.82 eV above the valence-band top and 0.09 eV below the conduction-band bottom. No negative state was found to be stable in the gap (though the crossing (0/−1) lies only 0.19 eV inside the conduction band).", "Counting from the valence-band top, the study from r²SCAN's energies, in HSE06's gap of 0.92 eV on r²SCAN's structure, has (+2/+1) at 0.27 eV; (+1/0) at 0.80 eV.", "At a charge of +2, with one unpaired electron and 40% of the atoms' spin on three Si, it has 4 Si at 2.72 to 2.82 Å, where Ge had 4 Si at 2.39 Å. At a charge of +1, it has 4 Si at 2.71 to 2.88 Å, where Ge had 4 Si at 2.39 Å. At a charge of 0, with one unpaired electron and 40% of the atoms' spin on one Si, it has 4 Si at 2.68 to 3.25 Å, where Ge had 4 Si at 2.39 Å, and lies 0.3 Å off the site.", "At a charge of −1 it can rearrange, but the best such structure that was found misses being stable by 0.19 eV where it comes nearest: it has 3 Si at 2.64 to 2.90 Å, where Ge had 4 Si at 2.39 Å (of which 1 Si is now 3.74 Å away), and one Si atom has moved 1.2 Å away from the defect's site.", "The defect's own relaxation in HSE06 gained 0.00 eV at +3, 0.00 eV at +2, 0.00 eV at +1, 0.01 eV at 0 and 0.01 eV at −1.", "At a charge of +2 the defect can capture an electron from the conduction-band bottom, which frees 0.63 eV. The atoms then move, by 1.0 amu^½ Å in mass-weighted distance, and give 0.04 eV to phonons, so the emission peaks at 0.59 eV. They relax too little within the cell for the phonons' energy to be told from noise, but by a classical estimate the band is 0.11 eV wide at half its height at 300 K. As it came, that energy is 36 meV, for a Huang–Rhys factor of 1.1, which is only for information. The two states' parabolas cross 2.3 eV up, which is the classical barrier to capture without light. Any error in HSE06's gap passes into these energies. With so little relaxation the barrier can't be told from noise either. This hybrid's light, as it's calculated here, wasn't checked against measurement."], "on DD-RSH-CAM": ["Our DFT code then relaxed the perfect cell and five of the defect's structures in DD-RSH-CAM, on the same lattice. The perfect cell's atoms hardly moved. The valence-band top and the gap of 0.86 eV are DD-RSH-CAM's by our DFT code for the crystal's own cell, whose atoms were relaxed likewise, but on a k-mesh and with its symmetry kept. That narrowed the gap by 0.03 eV. DD-RSH-CAM's share of exact exchange falls from 100% at short range to 8% at long range, which is the inverse of the crystal's electronic permittivity, and is half way between at 0.4 Å.", "At each structure's end our DFT code searched for a lower electronic state, with the net spin free. The atoms were held in that search, so it can miss a state that is lower only once they have moved. For the states that count it found none more than 0.03 eV lower.", "With r²SCAN, VASP also relaxed the states that are stable or nearly so in a larger supercell, of 96 atoms whose images lie 13.5 Å apart, and corrected them likewise. That changed their energies by −0.06 eV at +3, 0.00 eV at +2, +0.01 eV at +1, +0.14 eV at 0 and +0.31 eV at −1. In that cell they and the perfect crystal were last relaxed with four k-points in place of one, which by itself changed their energies by up to 0.24 eV. DD-RSH-CAM wasn't run in that cell, and its energies at those charges are given the same changes. A still larger cell might move a level by up to as much again, either way. Any other charge takes the change of the nearest one that was repeated.", "As the Fermi level rises through the gap, the defect's charge goes from +2 to +1, then 0. (+2/+1) lies 0.21 eV above the valence-band top and 0.65 eV below the conduction-band bottom. (+1/0) lies 0.80 eV above the valence-band top and 0.06 eV below the conduction-band bottom. No negative state was found to be stable in the gap (though the crossing (0/−1) lies only 0.15 eV inside the conduction band).", "Counting from the valence-band top, the study from r²SCAN's energies, in HSE06's gap of 0.9 eV, has (+2/+1) at 0.27 eV; (+1/0) at 0.80 eV. That puts (+2/+1) 0.66 eV and (+1/0) 0.12 eV below HSE06's conduction-band bottom.", "At a charge of +2, with one unpaired electron and 44% of the atoms' spin on three Si and one I, it has 4 Si at 2.73 to 2.83 Å, where Ge had 4 Si at 2.39 Å. At a charge of +1, it has 4 Si at 2.71 to 2.87 Å, where Ge had 4 Si at 2.39 Å. At a charge of 0, with one unpaired electron and 36% of the atoms' spin on one Si, it has 4 Si at 2.69 to 3.22 Å, where Ge had 4 Si at 2.39 Å, and lies 0.3 Å off the site.", "At a charge of −1 it can rearrange, but the best such structure that was found misses being stable by 0.15 eV where it comes nearest: it has 3 Si at 2.65 to 2.90 Å, where Ge had 4 Si at 2.39 Å (of which 1 Si is now 3.72 Å away), and one Si atom has moved 1.2 Å away from the defect's site.", "The defect's own relaxation in DD-RSH-CAM gained 0.00 eV at +3, 0.00 eV at +2, 0.01 eV at +1, 0.01 eV at 0 and 0.01 eV at −1.", "At a charge of +2 the defect can capture an electron from the conduction-band bottom, which frees 0.65 eV. The atoms then move, by 0.9 amu^½ Å in mass-weighted distance, and give 0.04 eV to phonons, so the emission peaks at 0.62 eV. They relax too little within the cell for the phonons' energy to be told from noise, but by a classical estimate the band is 0.10 eV wide at half its height at 300 K. As it came, that energy is 37 meV, for a Huang–Rhys factor of 1.0, which is only for information. The two states' parabolas cross 2.5 eV up, which is the classical barrier to capture without light. Any error in DD-RSH-CAM's gap passes into these energies. With so little relaxation the barrier can't be told from noise either. This hybrid's light, as it's calculated here, wasn't checked against measurement."]}, "run_times": ["HSE06 single point, with a search for lower states, in our DFT code, 2 runs (48 atoms): 50 to 65 s each on 8 vCPUs (AMD EPYC, Intel Xeon).", "HSE06 relaxation, with a search for lower states, in our DFT code, 6 runs (48 atoms): 29 to 317 s each on 8 vCPUs (AMD EPYC, Intel Xeon).", "HSE06 band edges of the host in our DFT code (4 atoms): 4 s on 16 vCPUs (AMD EPYC).", "HSE06 relaxation of the host's own cell in our DFT code (4 atoms): 11 s on 8 vCPUs (Intel Xeon).", "HSE06 band edges of the host in our DFT code (4 atoms): 14 s on 8 vCPUs (Intel Xeon).", "DD-RSH-CAM single point, with a search for lower states, in our DFT code, 2 runs (48 atoms): 68 to 134 s each on 8 vCPUs (AMD EPYC, Intel Xeon).", "DD-RSH-CAM relaxation, with a search for lower states, in our DFT code, 6 runs (48 atoms): 33 to 364 s each on 8 vCPUs (AMD EPYC, Intel Xeon).", "DD-RSH-CAM band edges of the host in our DFT code (4 atoms): 4 s on 16 vCPUs (AMD EPYC).", "DD-RSH-CAM relaxation of the host's own cell in our DFT code (4 atoms): 11 s on 8 vCPUs (AMD EPYC).", "DD-RSH-CAM band edges of the host in our DFT code (4 atoms): 12 s on 8 vCPUs (Intel Xeon).", "HSE06 single point of a reference in our DFT code, 2 runs (2 to 4 atoms): 16 to 17 s each on 8 vCPUs (AMD EPYC).", "r²SCAN single point, with a search for lower states, in our DFT code, 4 runs (48 atoms): 23 to 206 s each on 8 vCPUs (AMD EPYC, Intel Xeon).", "r²SCAN single point of a reference in our DFT code, 2 runs (2 to 4 atoms): 3 to 4 s each on 8 vCPUs (AMD EPYC).", "G₀W₀ of the host in our DFT code (4 atoms): 16 s on 16 vCPUs (Intel Xeon).", "G₀W₀ of a doped supercell in our DFT code (48 atoms): 64 s on 16 vCPUs (AMD EPYC)."]}